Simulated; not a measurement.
{"formula": "RaPbBr4", "space_group": "P4/mmm", "property": "refractive index and optical absorption", "method": {"name": "r²SCAN with spin–orbit coupling, by independent particles, with the shift that would give HSE06's gap without the coupling, and without excitons, local fields or phonons", "program": "dft", "known_error": "In our tests it missed 15 measured gaps of compounds of Tl, Pb or Bi by 0.4 eV on average, mostly too low, and eight refractive indices were 4% too high."}, "notes": ["Each transition is smeared by 0.1 eV, which limits how well an onset is placed.", "In our tests on five halides of Tl or Pb, HSE06's gap with the coupling was 0.4 to 1.0 eV narrower than the measured one.", "The remaining notes are on the crystal's structure and ground state.", "Nearly all the compounds of Ra from which the hull is built are copies of like elements' compounds, so a missing competing phase is likelier than usual.", "Without spin–orbit coupling, the gap in r²SCAN+rVV10 of a halide of Tl or Pb is typically about 10% too narrow.", "With spin–orbit coupling a gap in r²SCAN+rVV10 is usually too narrow, so it needn't be nearer the real one than the gap without."], "structure": {"cell": {"a": 5.334, "c": 7.651}, "sites": [["Ra", "1a", 0, 0, 0], ["Pb", "1d", 0.5, 0.5, 0.5], ["Br", "4i", 0, 0.5, 0.2663]], "relaxed_in": "r²SCAN+rVV10", "starting_structure": "a guess, made by putting other elements into another crystal's structure, with its cell estimated from like compounds, by learned potentials and a fit to DFT's volumes"}, "values": {"refractive_index_at_long_wavelengths": 2.04, "electronic_permittivity": 4.18, "refractive_index_at_589_nm": 2.14, "refractive_index_at_589_nm_by_polarisation": {"across c": 2.15, "along c": 2.12}, "birefringence_at_long_wavelengths": 0.019, "birefringence_at_589_nm": 0.03, "abbe_number": 13, "onset_of_direct_absorption_at_1_per_μm_eV": 3.17, "onset_above_band_gap_eV": 0.13, "onset_of_direct_absorption_at_10_per_μm_eV": 3.83, "direct_absorption_at_589_nm_per_μm": 0, "efficiency_of_an_ideal_solar_cell_0.5_μm_thick_by_direct_absorption_percent": 3.0}, "ground_state": {"method": "r²SCAN+rVV10", "program": "dft", "energy_above_hull_meV_per_atom": 54, "magnetic_order": "none"}, "notes_on_the_results": {"notes": ["Every transition is moved up by 0.55 eV, which without the coupling would make the least direct gap 3.68 eV, as in HSE06. The coupling narrows r²SCAN's least direct gap by 0.60 eV, to 2.53 eV, which the shift makes 3.08 eV. It narrows r²SCAN's band gap by 0.46 eV, and the same change turns the 3.50 eV in HSE06 into 3.04 eV.", "Some polarisation reaches 1 per μm at 3.12 eV, and at 3.60 eV all of them do, a spread of 0.48 eV. By axis, it is first reached at 3.12 eV across c and 3.60 eV along c.", "Up to 10 eV, the mean ε₂, smoothed by 0.1 eV, has peaks of 5.2 at 4.2 eV and 4.6 at 6.0 eV.", "Sunlight (AM1.5G) offers 1.6 mA/cm² above the band gap of 3.04 eV, of which a film 500 nm thick on a mirror, with no reflection at its front, absorbs 1.2. With only the radiative loss of a perfect absorber with that gap, a film's efficiency would be 3.0%.", "Without the coupling, by the same functional and shift, absorption would reach 1 per μm at 3.70 eV, which is 0.20 eV above its band gap of 3.50 eV; the spread between polarisations would be 0.57 eV; the index at 589 nm would be 2.08; the Abbe number would be 18.7; a film's efficiency would be 0.5%."]}, "run_times": {"this_property": ["r²SCAN single point, 2 runs (6 atoms): 11 s (36 k-points) and 13 s (245 k-points) on 4 vCPUs (Intel Xeon).", "r²SCAN single point with band energies, 2 runs (6 atoms, 36 k-points): 8 s (bands at 16 k-points) and 11 s (bands at 41 k-points) on 4 vCPUs (Intel Xeon).", "HSE06 single point with band energies (6 atoms, 75 k-points, bands at 6 k-points): 15 s on 16 vCPUs (Intel Xeon).", "r²SCAN+SOC single point with band energies (6 atoms, 36 k-points, with a search for the band edges over many further k-points): 59 s on 16 vCPUs (Intel Xeon).", "r²SCAN+SOC single point with independent-particle optics (6 atoms, 64 k-points, 8,000-point k-mesh for the optics, 86 empty bands): 34 min on 16 vCPUs (Intel Xeon).", "r²SCAN single point with independent-particle optics (6 atoms, 64 k-points, 8,000-point k-mesh for the optics, 43 empty bands): 2.6 min on 16 vCPUs (Intel Xeon).", "r²SCAN single point with independent-particle optics (6 atoms, 72 k-points, 43 empty bands, k·p interpolation between the k-points): 1.8 min on 4 vCPUs (Intel Xeon).", "Together these used 10 vCPU-hours."]}}